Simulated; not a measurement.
{"formula": "YOF", "space_group": "P4/nmm", "property": "dielectric response", "method": {"name": "r²SCAN perturbation theory, at 0 K", "program": "dft", "known_error": "In our tests against measurements, in r²SCAN, electronic permittivities of main-group and closed-shell compounds were typically 4% too high (65 crystals), and static ones under 20 were 4% off (85, mostly measured at room temperature)."}, "notes": ["The indices and the reflectance, at normal incidence, hold well below the gap and above the vibrations, and the polarisability is by Clausius and Mossotti's relation. A single permittivity is a mean over directions, and the single index and the reflectance follow from the mean electronic permittivity. The principal indices are listed lowest first, and the birefringence is their spread.", "Tensors have x along a and y in the plane of a and b, and a Born tensor is that of the atom at its site's listed position, with a row for each direction of the field.", "The listed frequencies are harmonic, at Γ and transverse, with each degenerate set given once. Stability away from Γ wasn't calculated.", "The remaining notes are on the crystal's structure and ground state.", "A real form can lie above another if it is made at high pressure or temperature. DFT can also misrank two forms, as r²SCAN puts rutile above anatase, and hcp Co above bcc.", "The gap in r²SCAN is typically 20 to 30% too narrow, by our tests."], "values": {"static_permittivity": 13.6, "electronic_permittivity": 3.21, "ionic_permittivity": 10.4, "refractive_index": 1.79, "principal_refractive_indices": [1.708, 1.831, 1.831], "birefringence": 0.122, "reflectance_below_the_gap": 0.08, "electronic_polarisability_Å3_per_formula_unit": 4.05, "static_permittivity_tensor": [[15.8, 0, 0], [0, 15.8, 0], [0, 0, 9.22]], "electronic_permittivity_tensor": [[3.35, 0, 0], [0, 3.35, 0], [0, 0, 2.92]], "born_charges_e": [{"site": "Y", "mean": 3.67, "tensor": [[3.88, 0, 0], [0, 3.88, 0], [0, 0, 3.26]]}, {"site": "O", "mean": -2.31, "tensor": [[-2.64, 0, 0], [0, -2.64, 0], [0, 0, -1.64]]}, {"site": "F", "mean": -1.36, "tensor": [[-1.24, 0, 0], [0, -1.24, 0], [0, 0, -1.62]]}], "infrared_active_frequencies_cm-1": [135, 266, 359, 548], "permittivity_that_each_adds": [4.57, 1.98, 3.72, 0.11], "other_optical_frequencies_cm-1": [160, 162, 291, 306, 423, 539], "highest_polar_longitudinal_frequency_cm-1": 607}, "measured": ["Measured: refractive index 1.728 (tetragonal, at 589 nm, middle principal value).", "Measured: refractive index 1.682 (tetragonal, at 589 nm, least principal value)."], "structure": {"origin_choice": 2, "cell": {"a": 3.833, "c": 5.45}, "sites": [["Y", "2c", 0.25, 0.25, 0.2113], ["O", "2a", 0.75, 0.25, 0], ["F", "2b", 0.75, 0.25, 0.5]], "relaxed_in": "r²SCAN", "starting_structure": "a calculated one from the Materials Project"}, "ground_state": {"method": "r²SCAN", "program": "dft", "energy_above_hull_meV_per_atom": 17, "magnetic_order": "none"}, "notes_on_the_results": {"notes": ["Of the 10.4 that the ions add to the mean permittivity, 4.57 comes from the vibration at 135 cm⁻¹ (kinetic energy 85% F and 13% Y), 3.72 from that at 359 cm⁻¹ (85% O and 15% Y) and 1.98 from that at 266 cm⁻¹ (69% F and 24% Y). The polar vibrations' mean frequency, weighted by what each adds and taken over inverse squares, is 184 cm⁻¹.", "The lowest optical vibration's kinetic energy is 85% F and 13% Y, and the highest one's 80% O and 16% F.", "The structure's symmetry forbids piezoelectricity.", "The remaining notes are on the crystal's structure and ground state.", "The crystal lies 17 meV per atom above another structure of this formula, a measured one (COD 2106385) in space group R-3m."]}, "run_times": {"this_property": ["r²SCAN DFPT Γ-point phonons, permittivity and Born charges with their ground state (6 atoms, 108 k-points, 108-point k-mesh for the density and further k-points of its own for the field's response): 17 s on 4 vCPUs (AMD EPYC)."]}}